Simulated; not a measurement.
{"formula": "In2Si2O7", "space_group": "Fd-3m", "property": "surface energy and band edges", "of": {"face": "(2 1 1)", "terminations": ["half a plane of O, with In (out of InSi) at 0.21 Å, half a plane of O at 0.42 Å, half a plane of O at 0.75 Å and InSiO at 1.17 Å beneath it as cut", "half a plane of O, with half a plane of O at 0.34 Å, Si (out of InSi) at 0.55 Å, half a plane of O at 0.75 Å and O at 1.09 Å beneath it as cut"]}, "method": {"name": "r²SCAN on a slab", "program": "dft"}, "notes": ["The cut isn't flat, but goes round some atoms.", "The cut breaks 16.5 In–O (2.04 to 2.37 Å) and 9.2 Si–O (1.80 Å) bonds per nm², for the two new faces together.", "The slab's two sides differ, so its energy and stress are their means, and any pair of numbers is in the order of the terminations.", "The slab is bare and stoichiometric. A learned potential (PET-OMat) chose its cut.", "The remaining notes are on the crystal's structure and ground state.", "A real form can lie above another if it is made at high pressure or temperature. DFT can also misrank two forms, as r²SCAN puts rutile above anatase, and hcp Co above bcc.", "The gap in r²SCAN is typically 20 to 30% too narrow, by our tests."], "caution": "Some of these results are doubtful; see the notes after them.", "values": {"mean_surface_energy_J_per_m2": null, "ionisation_energy_eV": null, "electron_affinity_eV": null}, "structure": {"origin_choice": 2, "cell": {"a": 9.432}, "sites": [["In", "16c", 0, 0, 0], ["Si", "16d", 0.5, 0.5, 0.5], ["O", "8a", 0.125, 0.125, 0.125], ["O", "48f", 0.4289, 0.125, 0.125]], "relaxed_in": "r²SCAN", "starting_structure": "a measured one from the Crystallography Open Database", "slab": {"atoms": 198, "thickness_A": 17.3, "surface_cell": {"a": 6.67, "b": 16.34, "gamma": 90.0}}}, "ground_state": {"method": "r²SCAN", "program": "dft", "energy_above_hull_meV_per_atom": 113, "magnetic_order": "none"}, "notes_on_the_results": {"notes": ["As cut, the slab has an electric field inside, from a polar cut or from charge that passes between its sides, and it wasn't relaxed. Another termination of this face needn't have one. Such a field tilts a slab's levels, and makes its energy depend on its thickness. So its figures are unreliable, and none is given as a value.", "The remaining notes are on the crystal's structure and ground state.", "The crystal lies 113 meV per atom above another structure of this formula, a measured one (COD 8101227) in space group C2/m."], "on_the_method": {"known_error": "None applies, since it gives no value."}}, "run_times": {"this_property": ["The learned potential PET-OMat, first guess at the structure, which DFT may not use (22 atoms): 13 s on 4 vCPUs (AMD EPYC).", "The learned potential PET-OMat, screening and relaxations of candidate slabs, 6 runs: from 93 s (at most 128 atoms, 1 face) to 4.5 min (at most 128 atoms, 6 faces) on 16 vCPUs (AMD EPYC), summing to 17 min.", "r²SCAN single point, 18 runs: from 9 s (22 atoms, 78 k-points) to 12 min (198 atoms, 36 k-points, cell with vacuum) on 16 vCPUs (AMD EPYC), summing to 50 min.", "r²SCAN single point, 5 runs: from 8 s (22 atoms, 81 k-points) to 50 s (66 atoms, 9 k-points, cell with vacuum) on 4 vCPUs (AMD EPYC), summing to 1.8 min.", "r²SCAN relaxation in a fixed cell, 2 runs (6 k-points, cell with vacuum): 47 s (88 atoms, 7 steps) and 2.0 min (132 atoms, 9 steps) on 16 vCPUs (AMD EPYC).", "r²SCAN single point with band energies (132 atoms, 9 k-points, bands at 14 k-points, cell with vacuum): 2.0 min on 16 vCPUs (AMD EPYC).", "r²SCAN single point with band energies, 2 runs (22 atoms, bands at 1 k-point): 5 s (3×3×3 k-mesh) and 7 s (4×4×4 k-mesh) on 4 vCPUs (AMD EPYC).", "HSE06 single point with band energies (22 atoms, 4×4×4 k-mesh, bands at 1 k-point): 25 s on 16 vCPUs (AMD EPYC).", "HSE06 single point (88 atoms, 4 k-points, cell with vacuum): 22 min on 16 vCPUs (AMD EPYC).", "Together these used 25 vCPU-hours.", "These runs were for 6 cuts of its faces together."]}}